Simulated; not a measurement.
{"step": "PF* → F* + P*", "face": "RuAl(110)", "about": "Part of a network of reactions for the thermal atomic layer deposition of RuAl on itself. The slab was cut from the crystal at rev-vdW-DF2's lattice (a = 2.993 Å), and is 6.3 Å thick, with its lowest 50% of atoms held and Al and Ru outermost. In rev-vdW-DF2 its surface energy is 42% above that of the lowest face that was tried, (100), at chemical potentials midway between those of the film's equilibria with its two neighbouring solids. In rev-vdW-DF2's tests of this slab with Cl, CO and an adatom, a finer k-mesh than the energies' moved an energy of adsorption by up to 0.007 eV (0.4%), a wider cell (where the site was the same) by 0.01 eV (0.6%), and more held layers by 0.05 eV (2.7%), where the percentages are of those energies' mean size. The clean slab has no moment in rev-vdW-DF2, but r²SCAN+rVV10 has a magnetic state that is 1 meV an atom lower, which isn't used.", "method": "Plane-wave PAW DFT in our DFT code. rev-vdW-DF2 made the structures and vibrations, from starts that learned potentials proposed, and r²SCAN+rVV10, optB88-vdW and RPBE are single points on those structures. optB88-vdW is close kin to rev-vdW-DF2, so their agreement shows little, and RPBE has no dispersion, so it binds large fragments too weakly. A star marks what is adsorbed. Each fragment is alone in its cell on a clean face, where a film that grows is crowded and rough. Energies are electronic, with no zero-point energy unless they say so. The slab is Al32Ru32, with its lowest 32 atoms held, in a cell of 1.01 nm² by 22.5 Å, with a dipole correction. Its k-mesh is 2×2 shifted for structures and 3×3 for energies, which are extrapolated from a Gaussian smearing of 0.2 eV. Each energy had a search for lower electronic states. rev-vdW-DF2's also tested for a magnet, and the other methods have spin only where it found one. Wavenumbers are with the slab held still, so by the reduced mass the stretch of a bond to one of its atoms is too low, by up to about half where that atom is much the lighter. Reactants and products are each at their lowest found, and apart, from runs that aren't among those timed here. Atoms count as bonded within 1.22 times the sum of their covalent radii plus 0.1 Å, and hollows of different stacking aren't told apart.", "search": "The learned potential PET-MAD began 18 scans and 40 guesses with the bonds half made, and refined the lowest, which it also tried at 24 other places. Another learned potential climbed from 32 copies of the lowest tops. DFT tried 1 of the lowest paths, and a lower one may exist. Moves between sites and conformers are taken to be faster than the step. One calculator jumped between all these structures, which is the likely cause of any warning on its trajectory's energy.", "known_errors": ["Against 15 barriers of small molecules on Ru, Rh, Ir and NiAl, derived from measurements (three are those of functionals that match molecular beams, one of them RPBE), the mean absolute error was 0.41 eV (46% of the mean size) in rev-vdW-DF2, 0.50 (55%) in r²SCAN+rVV10, 0.35 (39%) in optB88-vdW and 0.16 (18%) in RPBE. On average rev-vdW-DF2 put the 7 from the gas 0.56 eV (77%) too low, the 5 splittings on the surface 0.29 eV (31%) too low and the 3 recombinations 0.28 eV (22%) too high. In rev-vdW-DF2, 29 differences between them of over 0.2 eV (0.87 on average) were 58% off, and 86% had the right sign. So rev-vdW-DF2 missed our pass mark (0.2 eV and 25%, with differences under 50% off and 85% right in sign). RPBE met it. Trends between faces are barely tested. No measured case had a halogen, a precursor or a large ligand, or was on Mo or a silicide.", "A random 162 steps were searched again on PET-MAD alone, about three times as hard and from another seed. In rev-vdW-DF2 its top was over 0.1 eV lower (about 14% of a typical barrier) in 24, and that much higher in 11. Only 10 of the lower ones were converged saddles that lead to the products, and those were at most 0.5 eV lower.", "As a test of the program alone, VASP made r²SCAN+rVV10 single points on the same structures for 1099 steps of smaller fragments without spin. Its barriers differed from our DFT code's by a mean 0.004 eV (0.6% of their mean size), and by at most 0.03."], "outcome": "The top is a saddle that was converged on DFT's forces, with a negative curvature along its mode. DFT relaxations from its two sides gave the structures before and after it. Those could stop at 0.05 eV/Å, so either may be a shelf and no true minimum.", "top_above_the_reactants_eV": {"rev-vdW-DF2": 0.06, "r²SCAN+rVV10": 0.1, "optB88-vdW": 0.04, "RPBE": 0.11, "range": "0.07 eV, of values near zero (0.06 eV without RPBE)"}, "reaction_energy_eV": {"rev-vdW-DF2": -0.56, "r²SCAN+rVV10": -0.58, "optB88-vdW": -0.62, "RPBE": -0.35, "range": "0.27 eV, 51% of their mean size (0.06 eV without RPBE)", "signs": "agree"}, "rates": {"about": "By transition-state theory, at kT/h over the highest in free energy of the top and the two sides, with no tunnelling, diffusion or count of equivalent paths. Where two fragments meet, a constant is per site, and is to be multiplied by both coverages. The adsorbate's atoms vibrate harmonically on a rigid slab, with imaginary modes and those under 50 cm⁻¹ raised to that, which understates the entropy of what is loosely bound.", "°C": [200, 300, 400], "forward": {"rev-vdW-DF2_zero_point_change_to_the_top_eV": -0.01, "rev-vdW-DF2_prefactor_over_the_top_at_300_°C_per_s": "1.5e+12", "log10_rate_constant_per_s": {"rev-vdW-DF2": [11.7, 11.8, 11.9], "r²SCAN+rVV10": [11.2, 11.4, 11.5], "optB88-vdW": [11.9, 12.0, 12.0], "RPBE": [11.1, 11.3, 11.4], "range": [0.8, 0.7, 0.6], "range_without_RPBE": [0.7, 0.6, 0.5]}}, "backward": {"rev-vdW-DF2_zero_point_change_to_the_top_eV": 0.0, "rev-vdW-DF2_prefactor_over_the_top_at_300_°C_per_s": "2.1e+12", "log10_rate_constant_per_s": {"rev-vdW-DF2": [5.8, 6.9, 7.7], "r²SCAN+rVV10": [5.0, 6.3, 7.2], "optB88-vdW": [5.3, 6.5, 7.4], "RPBE": [7.3, 8.2, 8.8], "range": [2.3, 1.9, 1.6], "range_without_RPBE": [0.8, 0.6, 0.5]}}}, "in_rev-vdW-DF2": {"apart": {"PF*": "P to 2 Al and 2 Ru", "F*": "F to 2 Al", "P*": "P to 2 Al and 2 Ru"}, "along_the_path": {"before": {"eV_against_the_top_on_the_structures_mesh": -0.07, "parting_F1–P2_Å": 1.64, "bonded": "P to 2 Al and 2 Ru"}, "top": {"eV_against_the_top_on_the_structures_mesh": 0.0, "parting_F1–P2_Å": 1.74, "bonded": "F to 1 Al; P to 2 Al and 2 Ru"}, "after": {"eV_against_the_top_on_the_structures_mesh": -0.67, "parting_F1–P2_Å": 3.13, "bonded": "F to 1 Al; P to 2 Al and 2 Ru"}}, "at_the_top": {"bonds_to_the_slab_Å": {"F1–Al(s)": [2.38], "P2–Ru(s)": [2.24, 2.24], "P2–Al(s)": [2.65, 2.87]}, "own_bonds_Å": {"F1–P2": 1.74}, "bader_charge_e": -0.46, "bader_charges_e": {"F1": -0.81, "P2": 0.36}, "work_function_eV": {"clean": 4.91, "with_it": 5.14}, "d_band_centre_of_the_bonded_atoms_when_clean_eV": -0.83, "largest_move_of_a_slab_atom_Å": 0.09, "wavenumbers_cm-1": "92i 128 155 281 321 511", "structure_Å": "F1 0.00 0.00 2.34; P2 -1.32 0.93 1.69; Al(s) 0.35 -0.25 0.01; Al(s) -3.19 2.25 -0.03; Ru(s) -0.55 2.26 0.06; Ru(s) -2.32 -0.24 0.06"}}, "run_times": ["a search for a fragment's poses with the learned potential PET-MAD (66 atoms): 68 s on 16 vCPUs (AMD EPYC).", "a search for a step's saddles with the learned potential PET-MAD (66 atoms): 287 s on 16 vCPUs (Intel Xeon).", "rev-vdW-DF2 search for a saddle and its ends in our DFT code, with the learned potential PET-MAD choosing the steps (66 atoms): 215 s on 16 vCPUs (AMD EPYC).", "rev-vdW-DF2 relaxation of a slab in our DFT code (64 atoms): 22 s on 16 vCPUs (AMD EPYC).", "rev-vdW-DF2 single point on a slab in our DFT code, with a search for lower electronic states, 3 runs (64 to 66 atoms): 40 to 566 s each on 16 vCPUs (AMD EPYC, Intel Xeon).", "r²SCAN+rVV10 single point on a slab in our DFT code, with a search for lower electronic states, 2 runs (64 to 66 atoms): 60 to 153 s each on 16 vCPUs (AMD EPYC, Intel Xeon).", "optB88-vdW single point on a slab in our DFT code, with a search for lower electronic states, 2 runs (64 to 66 atoms): 61 to 66 s each on 16 vCPUs (Intel Xeon).", "RPBE single point on a slab in our DFT code, with a search for lower electronic states, 2 runs (64 to 66 atoms): 22 to 67 s each on 16 vCPUs (Intel Xeon).", "searches for saddles and their ends with a learned potential, and not DFT (66 atoms): 15 s on one shared H100.", "rev-vdW-DF2 force constants of an adsorbate by finite differences in our DFT code (66 atoms): 129 s on 16 vCPUs (Intel Xeon)."]}